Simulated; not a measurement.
{"formula": "YPt7Sn2Ge2", "space_group": "I4/mmm", "property": "relaxed structure and formation energy", "method": {"name": "r²SCAN", "program": "our DFT code", "known_error": "On alloys and other crystals with few anions or none in our tests, it missed measured formation enthalpies by 0.05 eV per atom and volumes by 1.5% on average. Its competing phases and elements may have used any of our builds. Put on one zero, their energies agreed within 0.13 meV per atom in nine of ten, but about one magnetic run in fifty ended in another state."}, "notes": ["A learned potential took the relaxation's first steps, and DFT finished it. No distortion of lower symmetry was looked for, except any that an order of spins or orbitals brings, so the crystal may be unstable against one.", "The values with spin–orbit coupling rest on a further run, with no atom moved. All the others leave it out. In our tests on six compounds, our DFT code and VASP differed by 0.01 eV per atom on average in the coupling's effect on the formation energy.", "The hull is built from a list of measured and predicted phases of these elements, in the same method. Most of those were relaxed by a learned potential and then loosely by DFT, which in a few left the potential's cell as it was.", "In our tests the cohesive energies of 22 transition metals missed by 0.4 eV per atom on average, and a compound carries its elements' errors in proportion.", "The states at the Fermi level are averaged over about 0.1 eV.", "A label such as Pt1 counts that element's sites, in the structure's order.", "The formation energy is relative to hcp Y (ferromagnetic in r²SCAN, unlike the real metal; the moments lower that metal by about 40 meV per Y atom), fcc Pt, grey Sn and diamond Ge.", "Our list of phases has no other structure of this formula, so none was compared.", "r²SCAN puts grey tin, the reference for Sn, about 0.1 eV per atom too far below white tin, the metal (against the real difference in Mehl et al., arXiv:2010.07168). So a metal's formation energy can be about 0.1 eV too high for each Sn atom, as our fit to measured intermetallics also finds, with a wide scatter. That changes its energy above the hull only where elemental Sn is a competing phase."], "values": {"formation_energy_eV_per_atom": -0.62, "energy_above_hull_meV_per_atom": 111, "cohesive_energy_eV_per_atom": 5.47, "band_gap_eV": 0.0, "states_at_fermi_level_per_eV_per_atom": 0.3, "unenhanced_sommerfeld_coefficient_mJ_per_K2_per_mol_of_atoms": 0.71, "density_g_per_cm3": 12.82, "volume_Å3_per_atom": 19.84, "magnetic_order": "none", "formation_energy_with_spin_orbit_eV_per_atom": -0.579, "band_gap_with_spin_orbit_eV": 0.0, "states_at_fermi_level_with_spin_orbit_per_eV_per_atom": 0.31, "dimensions_of_bonding": 3, "is_polar": false, "nearest_neighbours_Å": {"Pt–Ge": 2.43, "Pt–Sn": 2.75, "Y–Pt": 2.77}, "neighbours": {"Y": "12 Pt (4 at 2.77 and 8 at 2.96 Å) [cuboctahedron]", "Pt1": "4 Y at 2.77 Å and 8 Pt at 2.96 Å [cuboctahedron]", "Pt2": "1 Ge at 2.43 Å and 5 Sn (1 at 2.75 and 4 at 2.80 Å)", "Pt3": "2 Ge at 2.48 Å (104° apart), 6 Pt (4 at 2.77 and 2 at 2.96 Å) and 2 Y at 2.96 Å", "Sn": "5 Pt (1 at 2.75 and 4 at 2.80 Å) [square pyramid]", "Ge": "5 Pt (1 at 2.43 and 4 at 2.48 Å)"}, "shortest_distances_of_other_pairs_Å": {"Sn–Sn": 3.59, "Y–Y": 3.91, "Ge–Ge": 3.91}, "lowest_mixture_of_other_formulas": [{"formula": "PtSn", "space_group": "P6_3/mmc", "share_of_atoms": 0.333, "formation_energy_eV_per_atom": -0.607, "structure_is_from": "the Materials Project"}, {"formula": "Y2Pt6Ge", "space_group": "P-3m1", "share_of_atoms": 0.25, "formation_energy_eV_per_atom": -1.042, "structure_is_by_analogy": true}, {"formula": "PtGe", "space_group": "Pnma", "share_of_atoms": 0.222, "formation_energy_eV_per_atom": -0.471, "structure_is_from": "the Materials Project"}, {"formula": "YPt5Ge", "space_group": "P4/mmm", "share_of_atoms": 0.194, "formation_energy_eV_per_atom": -0.842, "structure_is_by_analogy": true}], "energy_above_that_mixture_meV_per_atom": 111}, "structure": {"cell": {"a": 3.911, "c": 31.119}, "sites": [["Y", "2a", 0, 0, 0], ["Pt", "2b", 0, 0, 0.5], ["Pt", "4e", 0, 0, 0.3017], ["Pt", "8g", 0, 0.5, 0.0713], ["Sn", "4e", 0, 0, 0.2132], ["Ge", "4e", 0, 0, 0.3799]], "relaxed_in": "r²SCAN", "before_relaxation": {"source": "a calculated one from the Alexandria database", "space_group": "I4/mmm", "cell": {"a": 3.952, "c": 31.33}, "sites": [["Y", "2a", 0, 0, 0], ["Pt", "2b", 0, 0, 0.5], ["Pt", "4e", 0, 0, 0.3017], ["Pt", "8g", 0, 0.5, 0.071], ["Sn", "4e", 0, 0, 0.213], ["Ge", "4e", 0, 0, 0.3801]]}}, "notes_on_the_results": {"notes": ["No lower state came from starting with parallel spins."]}, "run_times": {"relaxation_and_ground_state": ["The learned potential PET-MAD, first guess at the structure, which DFT may not use (12 atoms): 12 s on 4 vCPUs (AMD EPYC).", "Our DFT code, r²SCAN single point, 5 runs (12 atoms): from 9 s (49 k-points, spin-polarised) to 27 s (243 k-points, spin-polarised, light settings) on 4 vCPUs (AMD EPYC), summing to 88 s.", "Our DFT code, r²SCAN relaxation (12 atoms, 200 k-points, 5 steps): 14 s on 16 vCPUs (Intel Xeon).", "Our DFT code, r²SCAN single point with band energies (12 atoms, 200 k-points, bands at 119 k-points): 10 s on 16 vCPUs (Intel Xeon).", "Our DFT code, r²SCAN single point with density of states (12 atoms, 81 k-points, 648-point k-mesh for the density of states): 21 s on 4 vCPUs (AMD EPYC).", "Our DFT code, r²SCAN+SOC single point with density of states (12 atoms, 81 k-points, 648-point k-mesh for the density of states): 45 s on 16 vCPUs (Intel Xeon).", "Together these used 26 vCPU-minutes."]}}